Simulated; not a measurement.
{"formula": "AgI3O8", "space_group": "Pnc2", "property": "point defect", "of": {"defect": "interstitial Li"}, "method": {"name": "r²SCAN supercell at one k-point, searched from several starting structures in PBEsol, corrected for its size, and set against HSE06's band edges", "program": "VASP 6.6.1, with our DFT code for the band edges and the permittivity, and pydefect 0.10.1 for the correction"}, "notes": ["Charges from +1 to −1 were calculated, in a supercell of 96 atoms whose images lie 11.6 Å apart. There, at one mean-value k-point, away from Γ, VASP relaxed seven defect structures with PBEsol, and then, with r²SCAN, the best at each charge that the defect held. A relaxation stops, often at its first step in the second functional, once it is predicted to gain under 4 meV more in the first or 8 meV in the second, and that gain is counted. One that runs out of steps may have up to 50 meV left. The size correction (after Kumagai and Oba) uses a static permittivity of 8 to 22 by axis.", "Only its likeliest places were calculated, so a lower one may have been missed. Only the nearest neighbours are listed, so longer bonds may be left out. HSE06 often makes so wide a gap too narrow, by a few tenths of an eV or, in the widest, by over 2 eV, so levels may lie further from one edge or both than is given, and one just inside the true gap may be missed. The edges' error also passes into the formation energies of charged states, and of those with a shallow or localised carrier.", "The remaining notes are on the crystal's structure and ground state.", "r²SCAN puts Cu's and Ag's filled d levels too high, so such a compound's gap is typically 0.8 to 1.5 eV too narrow, and can close.", "With spin–orbit coupling a gap in r²SCAN is usually too narrow, so it needn't be nearer the real one than the gap without."], "caution": "Some of these results are doubtful; see the notes after them.", "structure": {"cell": {"a": 8.19, "b": 8.168, "c": 11.74}, "sites": [["Ag", "2a", 0, 0, 0], ["Ag", "2b", 0.5, 0, 0.028], ["I", "2a", 0, 0, 0.5731], ["I", "2b", 0.5, 0, 0.4507], ["I", "4c", 0.2542, 0.2192, 0.8221], ["I", "4c", 0.2717, 0.7445, 0.705], ["O", "4c", 0.0526, 0.1655, 0.67], ["O", "4c", 0.079, 0.2454, 0.4124], ["O", "4c", 0.2348, 0.5689, 0.6152], ["O", "4c", 0.2336, 0.5903, 0.0877], ["O", "4c", 0.2755, 0.0031, 0.8461], ["O", "4c", 0.3331, 0.5445, 0.8531], ["O", "4c", 0.4188, 0.2387, 0.4379], ["O", "4c", 0.4876, 0.7382, 0.1822]], "relaxed_in": "r²SCAN", "starting_structure": "a measured one from the Crystallography Open Database"}, "values": {"host_band_gap_eV": 3.73, "stable_charges": [1], "further_charges_may_be_stable": true, "transition_levels": [], "formation_energy_with_fermi_level_at_valence_band_top_eV": {"+1": -0.43}, "formation_energy_with_fermi_level_in_mid_gap_eV": 1.43, "growth_for_these_energies": {"chemical_potentials_from_elements_at_0_K_eV": {"Li": -4.21}, "in_equilibrium_with": ["solid AgIO₃ from the Materials Project", "solid LiIO₃ from the Materials Project"]}}, "ground_state": {"method": "r²SCAN", "program": "our DFT code", "energy_above_hull_meV_per_atom": 0, "magnetic_order": "none"}, "notes_on_the_results": {"notes": ["Aligned by the mean electrostatic potential, HSE06's valence-band top lies 0.85 eV below r²SCAN's, and its conduction-band bottom 0.33 eV above r²SCAN's, whose gap is 2.55 eV with the supercell's settings. These values leave out spin–orbit coupling, which narrows the ground state's gap by 0.22 eV. Unless it is said below, a deep level stays put while those edges move, so its depth changes by that edge's shift.", "At a charge of +1, it has 5 O at 2.00 to 2.33 Å. At a charge of −1, it has 3 O at 1.90 to 2.04 Å, and one O atom has moved 1.4 Å towards it.", "By these energies the crystal can't form from I₂ and O₂ at 1000 K and 1 bar (−1.06 eV for I and −1.10 eV for O), so the growth that needs the least of those gases is taken, whether or not it is the best. From its element at 0 K, whatever else that would form, it costs 4.21 eV less.", "The following capture's numbers are only for information, and aren't settled, since the energy of one of its two charges isn't. At a charge of 0 the defect can capture an electron from the conduction-band bottom, which frees 1.94 eV. The atoms then rearrange, by 24.0 amu^½ Å in mass-weighted distance, and give 1.30 eV to phonons, so the emission peaks at 0.64 eV. Of that relaxation, 0.23 eV is the correction for the cell's size, mostly for the ions' polarisation beyond it. The motion and its forces are only those within the cell. An atom moves by 1.5 Å or more, so that distance is too long if a like site lies nearer. By the forces that set off that motion, the phonons' mean energy is 40 meV, and so the Huang–Rhys factor is 33. That makes the band 0.53 eV wide at half its height in the cold, and 0.67 eV at 300 K. The two states' parabolas cross 0.08 eV up, which is the classical barrier to capture without light. Any error in HSE06's gap passes into these energies. This capture is at the level (0/−1), 1.79 eV above the valence-band top and 1.94 eV below the conduction-band bottom. That isn't among the levels above, since the state at a charge of 0 misses being stable by 0.38 eV where it comes nearest. In that state, with one unpaired electron and 52% of the atoms' spin on one I, it has 5 O at 1.95 to 2.28 Å.", "At a charge of −1 at least one starting structure didn't settle, or rearranged the whole cell, and is left out. At a charge of −1 the defect has more electrons than its kind usually holds. The extra electrons may be trapped on the host's atoms beside it, and no run shows whether they would be lower if trapped far away.", "A charge more negative than 0 would be unusual for this defect, and isn't counted. Whether a charge more negative than +1 is stable isn't known, since that turns on an energy that this method can't give.", "These numbers aren't settled, and are only for information. With the Fermi level at the valence-band top, the formation energy came out at 2.11 eV at a charge of 0 and 3.90 eV at −1. Counted from the valence-band top, the runs put the level (+1/−1) at 2.17 eV.", "With the Fermi level less than 0.43 eV above the valence-band top its energy is below zero, so it would form until it had pushed the Fermi level back.", "The remaining notes are on the crystal's structure and ground state.", "The ground state's band edges weren't searched for again with spin–orbit coupling, so its gap with that may be too wide."], "on_the_method": {"known_error": "This sort of defect wasn't checked systematically, but donors' levels deeper than 0.1 eV were 0.4 eV from measured ones on average, and anion vacancies' 0.6 eV; formation energies were 0.5 eV off for Schottky and Frenkel pairs, nearly all in halides, and a like calculation of neutral oxygen vacancies was 0.8 eV off."}}, "run_times": {"this_property": ["Our DFT code, r²SCAN single point (48 atoms, 18 k-points): 40 s on 4 vCPUs (AMD EPYC).", "Our DFT code, HSE06 single point with band energies (48 atoms, 18 k-points, bands at 2 k-points): 9.1 min on 32 vCPUs (AMD EPYC).", "Our DFT code, r²SCAN single point with band energies (48 atoms, 24 k-points, bands at 4 k-points): 23 s on 16 vCPUs (AMD EPYC).", "Our DFT code, r²SCAN DFPT Γ-point phonons, permittivity and Born charges with their ground state (48 atoms, 24 k-points, further k-points of its own for the field's response): 8.5 min on 16 vCPUs (AMD EPYC).", "pydefect, finite-size charge corrections, 9 runs: 2 to 3 s each on 4 vCPUs, summing to 24 s.", "Its runs, timed or not, include those on the perfect crystal, and any on an element, but not those behind its hull of competing phases."]}}